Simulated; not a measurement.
{"material": "amorphous Ti₄₀Nb₁₁Bi₈Te₄₁ oxide", "nominal_atomic_percent": {"Bi": 2.65, "Nb": 3.65, "O": 66.83, "Te": 13.6, "Ti": 13.27}, "how_its_cells_were_made": "The learned potential PET-MAD-S 1.6 cooled 6 melts of about 98 atoms (starting temperature 3000 to 3500 K) at 66 to 76 K/ps, with its pressure corrected to DFT's, to 45% of their starting temperature, and then to 300 K in a few ps. VASP, in r²SCAN+rVV10 without spin, then relaxed each glass's atoms and volume at 0 K. Springs kept the hot anions from pairing. So fast a quench leaves more disorder than a real glass has, and the composition may really crystallise or unmix.", "cells": 6, "density": {"method": "The volume that VASP's r²SCAN+rVV10 gave after the learned potential's quench.", "known_error": "It was 4% from the measured density (root mean square) in 45 oxide glasses and dense films.", "g_per_cm3": 5.05}, "thermal_conductivity": {"method": "Calculated by the harmonic theory of Allen and Feldman, in r²SCAN+rVV10 without spin, by our plane-wave PAW DFT code. That relaxed each cell's atoms again at its volume, to 0.003 eV/Å, and found its force constants by perturbation theory, at 500 eV and Γ. They were interpolated to 4×4×4 wavevectors, with the long-ranged forces of the Born charges. A mode's diffusivity sums its couplings to the others by the heat flux, and we gave that sum's delta function a Gaussian's standard deviation of 1.1 meV, which is four spacings of the lower half of the modes. The modes have Bose–Einstein statistics, and the structure is frozen at every temperature. Anharmonicity, the long free paths of sound waves, any electrons' heat and a film's interfaces are left out.", "known_error": "It usually reads low, and it failed its check on films. For about 55 bulk oxide glasses at room temperature, it gave a median 0.8 of the measured value, and 0.65 to 1.1 for eight in ten. About a quarter of those were measured as diffusivities, which we multiplied by our own heat capacities. For 19 oxide and nitride films the median was 0.8 too, but that range was 0.5 to 1.6, and it predicted the changes between one laboratory's films no better than assuming none. In–Zn and In–Ga–Zn oxides read 0.45 to 0.75, and no oxide of Hf or Zr could be checked. Other temperatures are nearly unchecked, and the cold values can be much lower still, as Si₃N₄'s was at 100 K.", "numerical_tests": "In tests on three to fourteen oxide cells each, other k-points, a higher cutoff or HSE06 moved the value at 300 K by under 2%. Twice the atoms moved Al₂O₃'s by 2%, and SiO₂'s by −1 ± 8%. VASP's force constants, with our own sum, agreed within 3% in two cells.", "at_300_k_w_per_m_k": 0.667, "its_standard_error_over_the_cells": 0.008, "by_cell_at_300_k_w_per_m_k": {"1": 0.643, "2": 0.694, "3": 0.67, "4": 0.677, "5": 0.645, "6": 0.671}, "thermal_diffusivity_at_300_k_mm2_per_s": 0.302, "by_temperature_w_per_m_k": {"100 K": 0.331, "150 K": 0.457, "200 K": 0.549, "250 K": 0.617, "300 K": 0.667, "400 K": 0.73, "500 K": 0.767, "600 K": 0.789}}, "minimum_thermal_conductivity": {"method": "Cahill and Pohl's formula, for comparison, with the speeds of sound from Voigt's averages of VASP's r²SCAN+rVV10 elastic constants. For those a learned potential proposed how the ions follow a strain.", "known_error": "For about 75 oxides and nitrides, the value at 300 K was a median 1.0 times the measured one, and 0.7 to 1.6 for eight in ten. Such cells' Young's moduli average about a fifth under the measured ones, so the speeds are probably a tenth low.", "longitudinal_and_transverse_speeds_km_per_s": [3.99, 2.23], "at_300_k_w_per_m_k": 0.75, "at_high_temperature_w_per_m_k": 0.8}, "thermodynamics": {"method": "Our harmonic sums over the same r²SCAN+rVV10 modes of our DFT code, at constant volume.", "known_error": "They weren't checked against measurements. They leave out anharmonicity, expansion, the glass transition and the configurational entropy.", "heat_capacity_j_per_g_k": {"100 K": 0.191, "150 K": 0.28, "200 K": 0.349, "250 K": 0.4, "300 K": 0.438, "400 K": 0.487, "500 K": 0.515, "600 K": 0.532}, "vibrational_entropy_at_300_k_j_per_k_and_mole_of_atoms": 21.0, "zero_point_energy_mev_per_atom": 67.5}, "vibrations": {"method": "Our sums over the same harmonic r²SCAN+rVV10 modes and Allen–Feldman diffusivities of our DFT code, with the cells pooled. A participation ratio is 1 where all atoms share a mode's energy equally.", "known_error": "They weren't checked against measurements. In four cells of various glasses, VASP's wavenumbers agreed within about 5 cm⁻¹ (root mean square). So small a cell describes the lowest band poorly, and overstates a localised mode's participation ratio.", "columns": ["per cent of the modes", "their mean diffusivity in mm²/s", "per cent of the conductivity at 300 K", "their mean participation ratio at Γ", "per cent of the infrared intensity at Γ, by the Born charges of every cell"], "by_wavenumber_per_cm": {"0 to 50": [3.1, 0.581, 7.7, 0.16, 0.3], "50 to 100": [8.8, 0.375, 14.3, 0.24, 1.1], "100 to 150": [8.7, 0.314, 11.6, 0.35, 2.1], "150 to 200": [8.8, 0.307, 11.1, 0.42, 3.6], "200 to 250": [8.9, 0.302, 10.6, 0.42, 5.5], "250 to 300": [8.5, 0.294, 9.5, 0.41, 8.5], "300 to 350": [7.4, 0.289, 7.7, 0.39, 8.6], "350 to 400": [6.7, 0.247, 5.6, 0.35, 7.5], "400 to 450": [6.3, 0.235, 4.7, 0.32, 8.4], "450 to 500": [5.6, 0.229, 3.7, 0.27, 8.4], "500 to 550": [4.6, 0.228, 2.8, 0.25, 9.5], "550 to 600": [4.3, 0.25, 2.6, 0.23, 10.5], "600 to 650": [4.5, 0.241, 2.4, 0.24, 9.7], "650 to 700": [3.3, 0.246, 1.6, 0.23, 5.5], "700 to 750": [3.0, 0.298, 1.5, 0.23, 3.7], "750 to 800": [2.9, 0.324, 1.4, 0.22, 3.5], "800 to 850": [2.3, 0.254, 0.8, 0.17, 2.0], "850 to 900": [1.8, 0.191, 0.4, 0.12, 1.5], "900 to 950": [0.5, 0.13, 0.1, 0.05, 0.3]}}, "dielectric_response": {"method": "Perturbation theory in r²SCAN+rVV10 by our DFT code, on a shifted 2×2×2 mesh, with the ions' part from the harmonic modes at Γ. One soft mode can dominate that part in a cell, so these are medians over every cell.", "known_error": "These weren't themselves checked against measurements. In 356 oxide cells both constants were a median 2% above those of a method in VASP, whose static constant erred by about 25% against measured oxides. That one was 1.6 to 1.8 times too high for five of nine films with much La or Zr, and only 0.4 to 0.6 of the four highest measured constants, those of Nb₂O₅, SrTa₂O₆, LaLuO₃ and a bismuth borate.", "electronic_dielectric_constant": 4.89, "static_dielectric_constant": 25.1, "mean_born_charges_e": {"Bi": 4.37, "Nb": 6.32, "O": -2.46, "Te": 4.42, "Ti": 5.26}}, "run_times": ["r²SCAN+rVV10 relaxation, perturbation theory with a field and Allen–Feldman sums in our DFT code, 6 runs (96 to 100 atoms): 583 to 733 s each on 16 vCPUs (AMD EPYC)."]}